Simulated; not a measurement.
{"formula": "LaNiBN", "space_group": "P4/nmm", "property": "plasma frequency and Fermi velocity", "method": {"name": "r²SCAN", "program": "The DFT code and BoltzTraP2 26.3.1", "known_error": "In our tests on 28 metals, its plasma frequencies missed the measured ones by 13% in the median and were mostly too high, most of all in the magnets Fe and FeSn, at 1.7 and 2.6 times the measured."}, "notes": ["BoltzTraP2 interpolated the bands from 476 irreducible k-points. The sums over the Fermi surface are at 300 K, without spin–orbit coupling. The plasma frequency is Drude's, unscreened. All electrons are taken to have one mean free path λ, which isn't calculated. Correlations that make electrons heavier are left out."], "structure": {"origin_choice": 2, "cell": {"a": 3.736, "c": 7.438}, "sites": [["La", "2c", 0.25, 0.25, 0.3232], ["Ni", "2a", 0.75, 0.25, 0], ["B", "2c", 0.25, 0.25, 0.8589], ["N", "2c", 0.25, 0.25, 0.6645]], "relaxed_in": "r²SCAN", "starting_structure": "a calculated one from the Materials Project"}, "values": {"plasma_frequency_eV": 4.6, "rms_fermi_velocity_1e5_m_per_s": 4.82, "resistivity_times_mean_free_path_1e-16_ohm_m2": 12.3, "lowest_plasma_frequency_eV": 3.7, "highest_plasma_frequency_eV": 4.99, "resistivity_times_mean_free_path_along_best_axis_1e-16_ohm_m2": 10.3, "resistivity_times_mean_free_path_along_worst_axis_1e-16_ohm_m2": 20.0}, "ground_state": {"method": "r²SCAN", "program": "dft", "energy_above_hull_meV_per_atom": 4, "magnetic_order": "none"}, "notes_on_the_results": {"notes": ["The plasma frequency is 4.99 eV in the ab plane and 3.70 along c, with a root mean square of 4.60.", "The resistivity times λ is 10.3 × 10⁻¹⁶ Ω m² in the ab plane and 20.0 along c, with a harmonic mean of 12.3."]}, "run_times": {"this_property": ["r²SCAN single point with band energies, 2 runs (8 atoms, 432 k-points): 9 s (bands at 90 k-points) and 12 s (bands at 192 k-points) on 4 vCPUs (AMD EPYC).", "r²SCAN single point with band energies, 3 runs (8 atoms, 432 k-points): from 5 s to 14 s (both of those: bands at 320 k-points) on 16 vCPUs, summing to 25 s.", "BoltzTraP2, band interpolation and Boltzmann transport, 3 runs (8 atoms, 4 bands): from 5 s (90 irreducible k-points) to 5 s (476 irreducible k-points) on 4 vCPUs (AMD EPYC), summing to 15 s.", "Together these used 9.1 vCPU-minutes."]}}